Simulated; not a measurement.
{"formula": "Na3AsS3", "space_group": "P2_13", "property": "phonon spectrum", "method": {"name": "harmonic phonons by finite displacements in r²SCAN", "program": "The DFT code for the forces and phonopy 4.13 for the interpolation, with our own scripts for the force constants and sums", "known_error": "In our tests of r²SCAN on insulators without moments, the highest optical frequency at Γ, without any longitudinal shift, was typically 1.3% from the measured one (91 crystals) and the entropy at 298 K 1.2% (62), with nine in ten within about 6 and 4%, but one soft polar mode was 30% too low."}, "notes": ["The force constants are from frozen waves at 4 distinct wavevectors, on a superlattice that is at least 17 Å across.", "The LO–TO splitting is from Born charges and ε∞ found by perturbation theory with r²SCAN.", "The optical frequencies at Γ are without the shift of the longitudinal modes.", "The sums over the modes are given whether or not the crystal survives to each temperature, and leave out anharmonicity and thermal expansion.", "An instability between the calculated wavevectors could be missed, as could a weak one to a uniform strain.", "The Debye temperature is that of a Debye spectrum with the same mean frequency, and can lie far from the usual one, which rests on the sound waves.", "The dispersion's lines are in the reciprocal axes of the conventional cell, and run from Γ up to the wave that doubles the primitive cell. A point with * is interpolated, which is least sure for the lowest branches, and can make a real mode imaginary. At ζ = 0 the longitudinal modes have their shift for that direction.", "The remaining notes are on the crystal's structure and ground state.", "The gap in r²SCAN is typically 20 to 30% too narrow, by our tests."], "caution": "The crystal's structure or ground state is in some doubt; see the notes after the results.", "values": {"has_imaginary_modes": false, "highest_frequency_cm-1": 378, "optical_frequencies_at_gamma_cm-1": [68, 68, 72, 72, 72, 78, 78, 78, 80, 86, 86, 86, 86, 86, 97, 99, 99, 99, 100, 100, 100, 104, 104, 107, 108, 108, 108, 114, 114, 114, 130, 130, 130, 139, 139, 143, 143, 143, 146, 146, 146, 163, 163, 163, 171, 171, 171, 171, 183, 183, 183, 185, 188, 188, 198, 198, 198, 214, 214, 219, 219, 219, 225, 225, 225, 233, 236, 236, 236, 330, 330, 337, 337, 337, 343, 343, 343, 364, 374, 374, 374], "highest_longitudinal_frequency_at_gamma_cm-1": 377, "frequencies_at_zone_boundary_cm-1": {"X": [44, 44, 44, 44, 65, 65, 69, 69, 78, 78, 81, 81, 88, 88, 91, 91, 94, 94, 97, 97, 102, 102, 106, 106, 107, 107, 110, 110, 112, 112, 114, 114, 117, 117, 134, 134, 135, 135, 143, 143, 145, 145, 152, 152, 159, 159, 162, 162, 175, 175, 177, 177, 180, 180, 184, 184, 189, 189, 206, 206, 216, 216, 220, 220, 224, 224, 227, 227, 237, 237, 241, 241, 328, 328, 333, 333, 342, 342, 356, 356, 374, 374, 376, 376], "M": [51, 51, 51, 51, 62, 62, 72, 72, 76, 76, 84, 84, 88, 88, 93, 93, 94, 94, 96, 96, 105, 105, 106, 106, 110, 110, 113, 113, 116, 116, 116, 116, 119, 119, 127, 127, 134, 134, 144, 144, 150, 150, 154, 154, 158, 158, 160, 160, 165, 165, 173, 173, 178, 178, 181, 181, 191, 191, 206, 206, 218, 218, 223, 223, 226, 226, 226, 226, 239, 239, 241, 241, 326, 326, 326, 326, 347, 347, 352, 352, 376, 376, 377, 377], "R": [58, 58, 58, 58, 61, 61, 61, 61, 85, 85, 85, 85, 87, 87, 87, 87, 96, 96, 96, 96, 110, 110, 110, 110, 112, 112, 112, 112, 117, 117, 117, 117, 126, 126, 126, 126, 146, 146, 146, 146, 148, 148, 148, 148, 156, 156, 156, 156, 167, 167, 167, 167, 180, 180, 180, 180, 192, 192, 192, 192, 223, 223, 223, 223, 229, 229, 229, 229, 241, 241, 241, 241, 322, 322, 322, 322, 349, 349, 349, 349, 378, 378, 378, 378]}, "dispersion_cm-1": {"(ζ, 0, 0)": {"ζ = 0": [0, 0, 0, 68, 68, 72, 72, 72, 78, 78, 79, 80, 86, 86, 86, 86, 86, 97, 99, 99, 100, 100, 100, 100, 104, 104, 107, 108, 108, 110, 114, 114, 126, 130, 130, 136, 139, 139, 143, 143, 145, 146, 146, 146, 163, 163, 165, 171, 171, 171, 173, 183, 183, 185, 188, 188, 188, 198, 198, 199, 214, 214, 219, 219, 225, 225, 225, 233, 234, 236, 236, 242, 330, 330, 337, 337, 339, 343, 343, 364, 371, 374, 374, 377], "ζ = 1/4*": [23, 23, 38, 60, 62, 68, 71, 73, 77, 77, 82, 82, 86, 87, 89, 90, 91, 94, 95, 99, 99, 103, 104, 104, 105, 106, 108, 109, 109, 111, 113, 115, 123, 125, 129, 131, 138, 141, 143, 144, 145, 145, 148, 149, 159, 162, 164, 169, 171, 173, 176, 180, 182, 184, 185, 186, 189, 192, 202, 204, 214, 217, 218, 220, 224, 224, 225, 230, 236, 236, 238, 242, 329, 331, 332, 336, 340, 343, 349, 361, 373, 374, 375, 377], "ζ = 1/2": [44, 44, 44, 44, 65, 65, 69, 69, 78, 78, 81, 81, 88, 88, 91, 91, 94, 94, 97, 97, 102, 102, 106, 106, 107, 107, 110, 110, 112, 112, 114, 114, 117, 117, 134, 134, 135, 135, 143, 143, 145, 145, 152, 152, 159, 159, 162, 162, 175, 175, 177, 177, 180, 180, 184, 184, 189, 189, 206, 206, 216, 216, 220, 220, 224, 224, 227, 227, 237, 237, 241, 241, 328, 328, 333, 333, 342, 342, 356, 356, 374, 374, 376, 376]}, "(ζ, ζ, 0)": {"ζ = 0": [0, 0, 0, 68, 68, 72, 72, 72, 78, 78, 79, 80, 86, 86, 86, 86, 86, 97, 99, 99, 100, 100, 100, 100, 104, 104, 107, 108, 108, 110, 114, 114, 126, 130, 130, 136, 139, 139, 143, 143, 145, 146, 146, 146, 163, 163, 165, 171, 171, 171, 173, 183, 183, 185, 188, 188, 188, 198, 198, 199, 214, 214, 219, 219, 225, 225, 225, 233, 234, 236, 236, 242, 330, 330, 337, 337, 339, 343, 343, 364, 371, 374, 374, 377], "ζ = 1/4*": [28, 33, 54, 56, 59, 66, 69, 72, 75, 78, 82, 82, 87, 89, 90, 91, 92, 94, 94, 98, 102, 103, 104, 105, 106, 108, 108, 109, 111, 112, 114, 115, 123, 124, 129, 131, 137, 140, 143, 144, 146, 147, 150, 150, 158, 162, 162, 168, 170, 172, 174, 176, 181, 181, 183, 184, 190, 192, 203, 206, 216, 218, 219, 222, 224, 225, 226, 229, 236, 237, 239, 242, 327, 329, 331, 332, 342, 346, 349, 359, 374, 375, 376, 377], "ζ = 1/2": [51, 51, 51, 51, 62, 62, 72, 72, 76, 76, 84, 84, 88, 88, 93, 93, 94, 94, 96, 96, 105, 105, 106, 106, 110, 110, 113, 113, 116, 116, 116, 116, 119, 119, 127, 127, 134, 134, 144, 144, 150, 150, 154, 154, 158, 158, 160, 160, 165, 165, 173, 173, 178, 178, 181, 181, 191, 191, 206, 206, 218, 218, 223, 223, 226, 226, 226, 226, 239, 239, 241, 241, 326, 326, 326, 326, 347, 347, 352, 352, 376, 376, 377, 377]}, "(ζ, ζ, ζ)": {"ζ = 0": [0, 0, 0, 68, 68, 72, 72, 72, 78, 78, 79, 80, 86, 86, 86, 86, 86, 97, 99, 99, 100, 100, 100, 100, 104, 104, 107, 108, 108, 110, 114, 114, 126, 130, 130, 136, 139, 139, 143, 143, 145, 146, 146, 146, 163, 163, 165, 171, 171, 171, 173, 183, 183, 185, 188, 188, 188, 198, 198, 199, 214, 214, 219, 219, 225, 225, 225, 233, 234, 236, 236, 242, 330, 330, 337, 337, 339, 343, 343, 364, 371, 374, 374, 377], "ζ = 1/4*": [36, 37, 56, 60, 61, 65, 68, 69, 76, 78, 81, 84, 87, 88, 90, 91, 93, 93, 96, 99, 102, 103, 106, 106, 107, 108, 109, 111, 111, 115, 115, 115, 122, 124, 129, 132, 137, 141, 141, 146, 146, 146, 150, 152, 157, 160, 161, 166, 168, 171, 173, 175, 178, 182, 182, 182, 190, 191, 201, 203, 218, 219, 220, 223, 225, 226, 227, 229, 238, 238, 239, 242, 326, 327, 329, 329, 344, 346, 349, 356, 375, 376, 376, 378], "ζ = 1/2": [58, 58, 58, 58, 61, 61, 61, 61, 85, 85, 85, 85, 87, 87, 87, 87, 96, 96, 96, 96, 110, 110, 110, 110, 112, 112, 112, 112, 117, 117, 117, 117, 126, 126, 126, 126, 146, 146, 146, 146, 148, 148, 148, 148, 156, 156, 156, 156, 167, 167, 167, 167, 180, 180, 180, 180, 192, 192, 192, 192, 223, 223, 223, 223, 229, 229, 229, 229, 241, 241, 241, 241, 322, 322, 322, 322, 349, 349, 349, 349, 378, 378, 378, 378]}}, "density_of_states": {"bin_width_cm-1": 20, "percent_of_modes": [0, 1, 4, 7, 12, 15, 6, 10, 9, 6, 5, 10, 2, 0, 0, 0, 5, 5, 5]}, "mean_frequency_cm-1": 170, "mean_frequency_by_element_cm-1": {"Na": 142, "As": 170, "S": 198}, "debye_temperature_of_the_mean_frequency_K": 326, "widest_gap_cm-1": 80, "branch_groups": [{"branches": 60, "range_cm-1": [0, 206], "kinetic_energy_percent": {"Na": 55, "S": 32, "As": 13}}, {"branches": 12, "range_cm-1": [214, 242], "kinetic_energy_percent": {"S": 69, "Na": 25}}, {"branches": 8, "range_cm-1": [322, 364], "kinetic_energy_percent": {"S": 67, "As": 31}}, {"branches": 4, "range_cm-1": [371, 378], "kinetic_energy_percent": {"S": 76, "As": 23}}], "zero_point_energy_meV_per_atom": 31.6, "vibrational_free_energy_meV_per_atom": {"50 K": 31, "100 K": 27, "200 K": 7, "298 K": -24, "600 K": -160, "1000 K": -400}, "vibrational_entropy_J_per_K_mol_atoms": {"50 K": 3.9, "100 K": 12.1, "200 K": 25.3, "298 K": 34.3, "600 K": 51.1, "1000 K": 63.7}, "isochoric_heat_capacity_J_per_K_mol_atoms": {"50 K": 7.8, "100 K": 15.8, "200 K": 21.6, "298 K": 23.3, "600 K": 24.5, "1000 K": 24.8}, "isochoric_specific_heat_at_298_K_J_per_g_K": 0.679, "mean_on_site_force_constant_N_per_m": {"Na": 31, "As": 193, "S": 93}, "rms_displacement_along_one_axis_at_298_K_Å": {"Na": 0.159, "As": 0.123, "S": 0.133}, "rms_displacement_along_one_axis_at_0_K_Å": {"Na": 0.077, "As": 0.048, "S": 0.061}}, "structure": {"cell": {"a": 8.533}, "sites": [["Na", "4a", 0.0814, 0.0814, 0.0814], ["Na", "4a", 0.3115, 0.3115, 0.3115], ["Na", "4a", 0.8183, 0.8183, 0.8183], ["As", "4a", 0.5278, 0.5278, 0.5278], ["S", "12b", 0.0016, 0.2245, 0.3948]], "relaxed_in": "r²SCAN", "starting_structure": "a measured one from the Crystallography Open Database"}, "ground_state": {"method": "r²SCAN", "program": "dft", "energy_above_hull_meV_per_atom": 0, "magnetic_order": "none"}, "notes_on_the_results": {"notes": ["The zone's boundary is listed only where a wave doubles the cell. The softest mode there has 39% of its kinetic energy on S, 33% on As and 28% on Na, and moves the atoms mostly across the wavevector.", "The remaining notes are on the crystal's structure and ground state.", "Learned potentials relaxed some other structures of this formula and put them higher, and DFT didn't calculate them, so one may still be lower."]}, "run_times": {"this_property": ["r²SCAN single point (28 atoms, 32 k-points): 19 s on 4 vCPUs (AMD EPYC).", "r²SCAN single point, 63 runs: from 11 s (28 atoms, 32 k-points) to 44 s (56 atoms, 16 k-points) on 16 vCPUs (AMD EPYC), summing to 25 min.", "r²SCAN DFPT permittivity and Born charges with their ground state (28 atoms, 32 k-points, further k-points of its own for the field's response): 18 s on 16 vCPUs (AMD EPYC).", "phonopy, phonon spectrum and thermal properties from given force constants (28 atoms): 3 s on 4 vCPUs (AMD EPYC).", "phonopy, phonon density of states from given force constants (28 atoms): 2 s on 4 vCPUs (AMD EPYC).", "phonopy, phonon dispersion from given force constants (28 atoms): 2 s on 4 vCPUs (AMD EPYC).", "Together these used 6.8 vCPU-hours."]}}